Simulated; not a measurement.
{"material": "Rh(001) on PdCoO₂(01−11) (delafossite structure)", "family": "metal films on metallic oxides", "design": {"metal": "Rh(001)", "substrate": "PdCoO2(01-11)"}, "interface": "Rh(001) on PdCoO₂(01−11) (delafossite structure)", "metal_structure": "fcc", "model": "A clean film on a clean face, at 0 K. It is strained to a common cell with at least six of its atoms to a layer, and never to a smaller one or a multiple of that, even where the two lattices match, so it usually meets the face at many different sites. The work of adhesion is the work to part them, or twice the metal's surface energy if that is less. The contact angle follows from it by the Young–Dupré equation.", "method": "r²SCAN+rVV10 with PAW at 450 eV, in the DFT code. The learned potential PET-MAD searched for the face's reconstruction and the film's placing, and DFT relaxed the lowest that it found, with the ceramic's lower half held and the film's outer layers rigid. There is no dipole correction. Each material's crystal and surface energy, and an insulator's band edges, were calculated once beforehand, and aren't among this design's timed runs.", "check_against_measurements": {"summary": "No measurement of wetting was found for these crystals, so the values are unchecked. On insulating oxides and halides, the same method's changes were 0.73 J/m² off, against 0.84 for predicting none.", "properties": {}}, "warnings": ["To fit the cell, the film is strained by over 7% in one direction, far more than a thick film would hold. The work to part is that strained film's, while the metal's surface energy, which sets the contact angle and caps the work of adhesion, is the unstrained one."], "caution": "Some of these results are doubtful; see the notes after them.", "work_of_adhesion_J_per_m2": 2.73, "work_to_part_J_per_m2": 2.73, "work_to_part_before_sides_relax_J_per_m2": 3.45, "work_to_part_by_PET_MAD_J_per_m2": 2.14, "given_back_as_sides_relax_J_per_m2": {"film": 0.4, "ceramic": 0.31}, "contact_angle_degrees": 96, "metal_surface_energy_J_per_m2": 3.08, "ceramic_surface_energy_mean_of_both_faces_J_per_m2": 2.19, "first_layer_above_highest_ceramic_atom_angstrom": 1.45, "first_layer_to_nearest_ceramic_atom": {"Rh–Co": {"least_angstrom": 2.53, "mean_angstrom": 3.19, "film_atoms": 14, "film_atoms_near_the_least": 4, "near_means_within_angstrom": 0.35}, "Rh–O": {"least_angstrom": 1.95, "mean_angstrom": 2.48, "film_atoms": 14, "film_atoms_near_the_least": 8, "near_means_within_angstrom": 0.35}, "Rh–Pd": {"least_angstrom": 2.43, "mean_angstrom": 2.99, "film_atoms": 14, "film_atoms_near_the_least": 5, "near_means_within_angstrom": 0.35}}, "in_the_top_angstrom_of_a_cell_of_the_bare_face": "3 O, 1 Pd and 1 Co", "area_angstrom2": 100.7, "film_principal_strains": [0.0717, -0.065], "angle_as_laid_between_film_shortest_in_plane_bond_and_face_shortest_repeat_degrees": 28.9, "k_mesh": [5, 2, 1], "crystals": ["PdCoO₂ is indexed in R-3m, with a = 2.814 Å, c = 17.721 Å, as DFT relaxed it. It started from the Materials Project's entry mp-18919, which PET-MAD relaxed first."], "structure_relaxed_by_PET_MAD": {"cell_angstrom": [[0.441, -5.61, 0.0], [17.722, 2.805, 0.0], [0.0, 0.0, 27.223]], "elements": ["Co", "Co", "O", "O", "Pd", "Pd", "O", "O", "Co", "Co", "O", "O", "Pd", "Pd", "O", "O", "Co", "Co", "O", "O", "Pd", "Pd", "O", "O", "Co", "Co", "O", "O", "Pd", "Pd", "O", "O", "Co", "Co", "O", "O", "Pd", "Pd", "O", "O", "Co", "Co", "O", "O", "Pd", "Pd", "O", "O", "Co", "Co", "O", "O", "Pd", "Pd", "O", "O", "Co", "Co", "O", "O", "Pd", "Pd", "O", "O", "Co", "Co", "O", "O", "Pd", "Pd", "O", "O", "Co", "Co", "O", "O", "Pd", "Pd", "O", "O", "Co", "Co", "O", "O", "Pd", "Pd", "O", "O", "Rh", "Rh", "Rh", "Rh", "Rh", "Rh", "Rh", "Rh", "Rh", "Rh", "Rh", "Rh", "Rh", "Rh", "Rh", "Rh", "Rh", "Rh", "Rh", "Rh", "Rh", "Rh", "Rh", "Rh", "Rh", "Rh", "Rh", "Rh", "Rh", "Rh", "Rh", "Rh", "Rh", "Rh", "Rh", "Rh", "Rh", "Rh", "Rh", "Rh", "Rh", "Rh", "Rh", "Rh", "Rh", "Rh", "Rh", "Rh", "Rh", "Rh", "Rh", "Rh", "Rh", "Rh", "Rh", "Rh"], "positions_angstrom": [[10.095, -3.438, 6.408], [9.874, -0.633, 6.408], [14.155, 1.113, 6.125], [14.376, -1.692, 6.125], [12.182, 0.959, 6.102], [12.403, -1.846, 6.102], [10.279, 0.81, 5.5], [10.499, -1.995, 5.5], [15.427, -3.02, 6.813], [15.206, -0.215, 6.813], [2.64, -4.026, 6.949], [2.419, -1.221, 6.949], [0.71, -4.178, 7.269], [0.489, -1.373, 7.269], [16.212, 1.275, 7.46], [16.433, -1.53, 7.46], [3.272, 0.257, 7.627], [3.492, -2.548, 7.627], [8.735, -3.546, 7.639], [8.515, -0.741, 7.639], [6.742, -3.703, 8.017], [6.521, -0.898, 8.017], [4.74, -3.861, 8.253], [4.52, -1.056, 8.253], [9.407, 0.741, 8.374], [9.628, -2.064, 8.374], [14.743, -3.074, 8.519], [14.523, -0.269, 8.519], [12.751, -3.23, 8.736], [12.531, -0.425, 8.736], [10.791, -3.384, 9.066], [10.571, -0.579, 9.066], [15.473, 1.217, 9.197], [15.693, -1.588, 9.197], [2.63, 0.207, 9.355], [2.851, -2.598, 9.355], [0.662, 0.052, 9.616], [0.883, -2.753, 9.616], [16.857, -2.908, 9.886], [16.636, -0.103, 9.886], [4.02, -3.917, 10.017], [3.799, -1.112, 10.017], [8.685, 0.683, 10.148], [8.906, -2.122, 10.148], [6.707, 0.533, 10.464], [6.928, -2.27, 10.462], [4.737, 0.376, 10.762], [4.956, -2.427, 10.763], [10.06, -3.439, 10.831], [9.839, -0.635, 10.83], [14.694, 1.14, 10.909], [14.915, -1.663, 10.908], [12.726, 0.992, 11.198], [12.946, -1.809, 11.195], [10.767, 0.851, 11.532], [10.992, -1.955, 11.533], [16.076, -2.984, 11.567], [15.859, -0.185, 11.567], [3.33, -3.957, 11.81], [3.107, -1.155, 11.818], [1.323, -4.136, 11.935], [1.106, -1.347, 11.938], [16.818, 1.3, 12.181], [17.042, -1.505, 12.197], [4.056, 0.344, 12.592], [4.275, -2.468, 12.596], [9.327, -3.494, 12.578], [9.103, -0.68, 12.575], [7.381, -3.635, 12.871], [7.148, -0.812, 12.894], [5.462, -3.773, 13.284], [5.219, -0.974, 13.294], [10.023, 0.796, 13.302], [10.219, -2.01, 13.302], [15.286, -3.056, 13.293], [15.082, -0.268, 13.295], [13.316, -3.202, 13.636], [13.132, -0.412, 13.667], [11.333, -3.331, 14.003], [11.156, -0.524, 13.944], [16.034, 1.232, 13.894], [16.253, -1.582, 13.942], [3.17, 0.332, 14.253], [3.414, -2.553, 14.292], [1.201, 0.043, 14.186], [1.455, -2.768, 14.253], [17.403, -2.92, 14.498], [17.215, -0.084, 14.427], [8.402, -5.064, 15.6], [6.316, -3.596, 15.408], [6.245, -6.512, 15.436], [10.346, -3.328, 15.827], [8.294, -1.914, 15.175], [12.651, -2.095, 16.072], [11.005, -5.936, 15.848], [16.253, -3.292, 16.115], [14.974, -0.968, 16.057], [13.812, -4.495, 15.97], [18.994, -1.852, 16.469], [17.455, 0.195, 16.339], [21.543, -1.081, 15.829], [21.378, -3.873, 15.67], [7.364, -6.321, 17.765], [5.61, -4.24, 17.866], [4.633, -1.869, 17.651], [9.676, -5.148, 17.913], [8.041, -3.102, 17.493], [12.063, -3.971, 17.848], [10.624, -1.767, 17.948], [15.924, -4.941, 18.005], [14.466, -2.76, 17.896], [13.07, -0.522, 17.982], [18.392, -3.7, 18.024], [16.869, -1.551, 18.001], [20.941, -2.642, 17.942], [19.876, 0.14, 17.634], [7.584, -4.642, 19.829], [6.129, -2.438, 19.829], [5.116, -5.844, 19.829], [10.053, -3.439, 19.829], [8.598, -1.235, 19.829], [12.522, -2.237, 19.829], [11.508, -5.643, 19.829], [16.446, -3.239, 19.829], [14.991, -1.035, 19.829], [13.977, -4.441, 19.829], [18.914, -2.037, 19.829], [17.459, 0.167, 19.829], [21.383, -0.835, 19.829], [20.369, -4.241, 19.829], [7.078, -6.345, 21.723], [5.622, -4.141, 21.723], [4.168, -1.937, 21.723], [9.546, -5.142, 21.723], [8.091, -2.938, 21.723], [12.015, -3.94, 21.723], [10.56, -1.736, 21.723], [15.939, -4.942, 21.723], [14.484, -2.738, 21.723], [13.029, -0.534, 21.723], [18.408, -3.74, 21.723], [16.952, -1.536, 21.723], [20.876, -2.538, 21.723], [19.421, -0.334, 21.723]]}, "structure_relaxed_by_DFT": {"cell_angstrom": [[0.441, -5.61, 0.0], [17.722, 2.805, 0.0], [0.0, 0.0, 27.223]], "elements": ["Co", "Co", "O", "O", "Pd", "Pd", "O", "O", "Co", "Co", "O", "O", "Pd", "Pd", "O", "O", "Co", "Co", "O", "O", "Pd", "Pd", "O", "O", "Co", "Co", "O", "O", "Pd", "Pd", "O", "O", "Co", "Co", "O", "O", "Pd", "Pd", "O", "O", "Co", "Co", "O", "O", "Pd", "Pd", "O", "O", "Co", "Co", "O", "O", "Pd", "Pd", "O", "O", "Co", "Co", "O", "O", "Pd", "Pd", "O", "O", "Co", "Co", "O", "O", "Pd", "Pd", "O", "O", "Co", "Co", "O", "O", "Pd", "Pd", "O", "O", "Co", "Co", "O", "O", "Pd", "Pd", "O", "O", "Rh", "Rh", "Rh", "Rh", "Rh", "Rh", "Rh", "Rh", "Rh", "Rh", "Rh", "Rh", "Rh", "Rh", "Rh", "Rh", "Rh", "Rh", "Rh", "Rh", "Rh", "Rh", "Rh", "Rh", "Rh", "Rh", "Rh", "Rh", "Rh", "Rh", "Rh", "Rh", "Rh", "Rh", "Rh", "Rh", "Rh", "Rh", "Rh", "Rh", "Rh", "Rh", "Rh", "Rh", "Rh", "Rh", "Rh", "Rh", "Rh", "Rh", "Rh", "Rh", "Rh", "Rh", "Rh", "Rh"], "positions_angstrom": [[10.095, -3.438, 6.408], [9.874, -0.633, 6.408], [14.155, 1.113, 6.125], [14.376, -1.692, 6.125], [12.182, 0.959, 6.102], [12.403, -1.846, 6.102], [10.279, 0.81, 5.5], [10.499, -1.995, 5.5], [15.427, -3.02, 6.813], [15.206, -0.215, 6.813], [2.64, -4.026, 6.949], [2.419, -1.221, 6.949], [0.71, -4.178, 7.269], [0.489, -1.373, 7.269], [16.212, 1.275, 7.46], [16.433, -1.53, 7.46], [3.272, 0.257, 7.627], [3.492, -2.548, 7.627], [8.735, -3.546, 7.639], [8.515, -0.741, 7.639], [6.742, -3.703, 8.017], [6.521, -0.898, 8.017], [4.74, -3.861, 8.253], [4.52, -1.056, 8.253], [9.407, 0.741, 8.374], [9.628, -2.064, 8.374], [14.743, -3.074, 8.519], [14.523, -0.269, 8.519], [12.751, -3.23, 8.736], [12.531, -0.425, 8.736], [10.791, -3.384, 9.066], [10.571, -0.579, 9.066], [15.473, 1.217, 9.197], [15.693, -1.588, 9.197], [2.63, 0.207, 9.355], [2.851, -2.598, 9.355], [0.662, 0.052, 9.616], [0.883, -2.753, 9.616], [16.857, -2.908, 9.886], [16.636, -0.103, 9.886], [4.02, -3.917, 10.017], [3.799, -1.112, 10.017], [8.685, 0.683, 10.148], [8.906, -2.122, 10.148], [6.714, 0.529, 10.439], [6.935, -2.268, 10.438], [4.748, 0.376, 10.743], [4.969, -2.426, 10.741], [10.062, -3.44, 10.829], [9.84, -0.636, 10.83], [14.679, 1.138, 10.903], [14.901, -1.668, 10.9], [12.716, 0.991, 11.204], [12.935, -1.813, 11.199], [10.764, 0.85, 11.53], [10.987, -1.959, 11.533], [16.065, -2.987, 11.556], [15.844, -0.189, 11.556], [3.326, -3.956, 11.8], [3.106, -1.152, 11.806], [1.315, -4.132, 11.897], [1.096, -1.349, 11.899], [16.806, 1.294, 12.16], [17.036, -1.504, 12.159], [4.058, 0.34, 12.577], [4.279, -2.457, 12.57], [9.329, -3.496, 12.567], [9.103, -0.686, 12.567], [7.385, -3.636, 12.804], [7.153, -0.822, 12.877], [5.469, -3.77, 13.252], [5.228, -0.974, 13.29], [10.01, 0.795, 13.294], [10.213, -2.012, 13.302], [15.276, -3.055, 13.271], [15.068, -0.276, 13.279], [13.307, -3.202, 13.626], [13.117, -0.399, 13.657], [11.327, -3.339, 14.021], [11.146, -0.525, 13.935], [16.016, 1.221, 13.875], [16.257, -1.58, 13.91], [3.178, 0.363, 14.232], [3.422, -2.502, 14.246], [1.238, 0.047, 14.074], [1.486, -2.75, 14.149], [17.44, -2.931, 14.379], [17.24, -0.085, 14.376], [8.39, -5.021, 15.685], [6.246, -3.718, 15.232], [6.262, -6.519, 15.452], [10.426, -3.32, 15.859], [8.208, -1.96, 15.326], [12.77, -2.04, 16.035], [10.9, -6.034, 15.789], [16.558, -3.138, 16.125], [15.133, -0.915, 16.072], [14.128, -4.388, 15.938], [19.12, -1.901, 16.325], [17.626, 0.25, 16.256], [21.554, -0.894, 15.903], [21.446, -3.835, 15.664], [7.367, -6.281, 17.79], [5.888, -4.072, 17.814], [4.557, -1.846, 17.775], [9.8, -5.107, 17.896], [8.424, -2.91, 17.722], [12.25, -3.914, 17.795], [10.858, -1.681, 17.924], [16.134, -4.855, 17.955], [14.666, -2.688, 17.867], [13.273, -0.436, 17.92], [18.622, -3.65, 17.986], [17.081, -1.465, 17.988], [21.102, -2.497, 17.898], [19.802, -0.088, 17.834], [7.799, -4.558, 19.785], [6.344, -2.354, 19.785], [5.33, -5.76, 19.785], [10.268, -3.355, 19.785], [8.813, -1.151, 19.785], [12.737, -2.153, 19.785], [11.723, -5.559, 19.785], [16.66, -3.155, 19.785], [15.206, -0.951, 19.785], [14.192, -4.357, 19.785], [19.129, -1.953, 19.785], [17.674, 0.251, 19.785], [21.598, -0.751, 19.785], [20.584, -4.157, 19.785], [7.292, -6.261, 21.679], [5.837, -4.057, 21.679], [4.382, -1.853, 21.679], [9.761, -5.058, 21.679], [8.306, -2.854, 21.679], [12.23, -3.856, 21.679], [10.775, -1.652, 21.679], [16.154, -4.858, 21.679], [14.699, -2.654, 21.679], [13.244, -0.45, 21.679], [18.622, -3.656, 21.679], [17.167, -1.452, 21.679], [21.091, -2.454, 21.679], [19.636, -0.25, 21.679]]}, "notes_on_the_results": {"known_limit": "There is no Hubbard U, and no spin unless the metal is a magnet, so the oxide's metal ions at the cut face may be poorly described. ", "warnings": ["The first layer's atoms have moved sideways against one another by 0.6 Å in rms, so that layer has turned or rearranged under the rest of the film, and the results are for that structure. In PET-MAD this placing takes 2.14 J/m² to part, against a median of 2.12 for all 16.", "Relaxed from where they part, the two sides would give 2.85 J/m². The work to part is less, since a side lies lower when it's relaxed as it was first made."]}, "run_times": ["search of a film's placings with PET-MAD (144 atoms): 128 s on 16 vCPUs (Intel Xeon).", "r²SCAN+rVV10 relaxation of a slab, 5 runs (56 to 144 atoms): 28 to 2,617 s each on 16 vCPUs (AMD EPYC, Intel Xeon)."]}